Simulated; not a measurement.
{"formula": "Sn5Te4Se", "space_group": "I4/mmm", "property": "relaxed structure and formation energy", "method": {"name": "r²SCAN+rVV10", "program": "our DFT code"}, "notes": ["A learned potential took the relaxation's first steps, and DFT finished it. No distortion of lower symmetry was looked for, except any that an order of spins or orbitals brings, so the crystal may be unstable against one.", "The values with spin–orbit coupling rest on a further run, with no atom moved. All the others leave it out. In our tests on six compounds, our DFT code and VASP differed by 0.01 eV per atom on average in the coupling's effect on the formation energy.", "The hull is built from a list of measured and predicted phases of these elements, in the same method. Most of those were relaxed by a learned potential and then loosely by DFT, which in a few left the potential's cell as it was.", "A label such as Sn1 counts that element's sites, in the structure's order.", "The formation energy is relative to grey Sn, trigonal Te and trigonal Se.", "Our list of phases has no other structure of this formula, so none was compared."], "caution": "Some of these results are doubtful; see the notes after them.", "values": {"formation_energy_eV_per_atom": -0.298, "energy_above_hull_meV_per_atom": 24, "cohesive_energy_eV_per_atom": 3.3, "band_gap_eV": 0.0, "states_at_fermi_level_per_eV_per_atom": 0.02, "unenhanced_sommerfeld_coefficient_mJ_per_K2_per_mol_of_atoms": 0.05, "density_g_per_cm3": 6.38, "volume_Å3_per_atom": 30.77, "magnetic_order": "none", "formation_energy_with_spin_orbit_eV_per_atom": -0.286, "band_gap_with_spin_orbit_eV": 0.0, "states_at_fermi_level_with_spin_orbit_per_eV_per_atom": 0.02, "dimensions_of_bonding": 3, "is_polar": false, "nearest_neighbours_Å": {"Sn–Se": 2.99, "Sn–Te": 3.12}, "neighbours": {"Sn1": "2 Te at 3.12 Å and 4 Se at 3.13 Å [SnTe₂Se₄ octahedron]", "Sn2": "6 Te (4 at 3.14, 1 at 3.15 and 1 at 3.16 Å) [SnTe₆ octahedron]", "Sn3": "1 Se at 2.99 Å and 5 Te (4 at 3.14 and 1 at 3.23 Å) [SnSeTe₅ octahedron]", "Te1": "6 Sn (1 at 3.12, 4 at 3.14 and 1 at 3.16 Å)", "Te2": "6 Sn (4 at 3.14, 1 at 3.15 and 1 at 3.23 Å)", "Se": "6 Sn (2 at 2.99 and 4 at 3.13 Å)"}, "lowest_mixture_of_other_formulas": [{"formula": "SnTe", "space_group": "Fm-3m", "share_of_atoms": 0.8, "formation_energy_eV_per_atom": -0.283, "structure_is_from": "the Materials Project"}, {"formula": "SnSe", "space_group": "Pnma", "share_of_atoms": 0.2, "formation_energy_eV_per_atom": -0.478, "structure_is_from": "the Materials Project"}], "energy_above_that_mixture_meV_per_atom": 24}, "structure": {"cell": {"a": 4.433, "c": 31.322}, "sites": [["Sn", "2a", 0, 0, 0], ["Sn", "4e", 0, 0, 0.2007], ["Sn", "4e", 0, 0, 0.4044], ["Te", "4e", 0, 0, 0.0998], ["Te", "4e", 0, 0, 0.3014], ["Se", "2b", 0, 0, 0.5]], "relaxed_in": "r²SCAN+rVV10", "before_relaxation": {"source": "a calculated one from the Alexandria database", "space_group": "I4/mmm", "cell": {"a": 4.481, "c": 31.647}, "sites": [["Sn", "2a", 0, 0, 0], ["Sn", "4e", 0, 0, 0.2009], ["Sn", "4e", 0, 0, 0.4045], ["Te", "4e", 0, 0, 0.0998], ["Te", "4e", 0, 0, 0.3016], ["Se", "2b", 0, 0, 0.5]]}}, "notes_on_the_results": {"notes": ["The states at the Fermi level are averaged over about 0.1 eV. Its bands overlap so little that this average may be what gives it most of them, so they and the Sommerfeld coefficient are only rough.", "Through its 2 Te and 4 Se, Sn1 shares edges with 12 Sn, and corners with 6 Sn (Sn–Se/Te–Sn 180°). Through its 6 Te, Sn2 shares edges with 12 Sn, and corners with 6 Sn (Sn–Te–Sn 178 to 180°). Through its 5 Te and 1 Se, Sn3 shares edges with 12 Sn, and corners with 6 Sn (Sn–Se/Te–Sn 175 to 180°).", "The relaxed crystal is itself among the listed phases, one from Alexandria.", "No moments survive from a start with parallel spins.", "It has no gap, as the valence and conduction bands overlap, by at least 0.04 eV.", "With spin–orbit coupling any gap is at most 0.05 eV.", "Its bands, in r²SCAN+rVV10, touch or overlap only slightly, and that functional can close a real gap."], "on_the_method": {"known_error": "On compounds with a large volume per atom in our tests, it missed measured formation enthalpies by 0.06 eV per atom and volumes by 1.7% on average. Its competing phases and elements may have used any of our builds. Put on one zero, their energies agreed within 0.13 meV per atom in nine of ten, but about one magnetic run in fifty ended in another state."}}, "run_times": {"relaxation_and_ground_state": ["The learned potential PET-MAD, first guess at the structure, which DFT may not use (10 atoms): 12 s on 4 vCPUs (AMD EPYC).", "Our DFT code, r²SCAN+rVV10 single point, 4 runs (10 atoms): from 7 s (49 k-points, light settings) to 14 s (49 k-points, spin-polarised, light settings) on 4 vCPUs (AMD EPYC), summing to 45 s.", "Our DFT code, r²SCAN+rVV10 relaxation (10 atoms, 81 k-points, 5 steps): 9 s on 16 vCPUs (AMD EPYC).", "Our DFT code, r²SCAN+rVV10 single point with band energies, 4 runs (10 atoms, 81 k-points): from 6 s (bands at 41 k-points) to 30 s (bands at 247 k-points) on 16 vCPUs (AMD EPYC), summing to 55 s.", "Our DFT code, r²SCAN+rVV10 single point with band energies (10 atoms, 81 k-points, bands at 25 k-points): 21 s on 4 vCPUs (AMD EPYC).", "Our DFT code, r²SCAN+rVV10 single point with density of states (10 atoms, 81 k-points, 648-point k-mesh for the density of states): 17 s on 16 vCPUs (AMD EPYC).", "Our DFT code, r²SCAN+rVV10+SOC single point with density of states (10 atoms, 81 k-points, 648-point k-mesh for the density of states): 1.7 min on 16 vCPUs (AMD EPYC).", "Our DFT code, r²SCAN+rVV10+SOC single point with band energies (10 atoms, 81 k-points, bands at 12 k-points): 17 s on 16 vCPUs (AMD EPYC).", "Together these used 58 vCPU-minutes."]}}